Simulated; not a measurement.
{"formula": "Ba3Ca4", "space_group": "I4/mmm", "property": "electric field gradients and quadrupole couplings", "method": {"name": "r²SCAN", "program": "dft", "known_error": "In our tests on 74 crystals, none a known magnet or with a U, 83 quadrupole couplings lay typically 10% from the measured ones, but small ones can be far off, and in four salts with nearly degenerate d orbitals Fe's Mössbauer splittings were mostly 1.6 to 3 times too large."}, "notes": ["The gradients are for atoms at rest. Vzz is the tensor's principal value of largest size. A coupling is the size of eQVzz/h, for the isotope's tabulated quadrupole moment Q (Stone, IAEA, INDC(NDS)-0833, 2021). A site's number counts its element's sites in the structure's order.", "The gradients are those of the magnetic state, whose order, uneven filling of the orbitals or slight distortion can give a site a gradient or an asymmetry that the structure's symmetry forbids. Where it makes a site's atoms differ, the largest is given. An NQR line leaves out the hyperfine field of that order, which would split it."], "caution": "Some of these results are doubtful; see the notes after them.", "values": {"sites": {"Ba1": {"Vzz_1e21_V_per_m2": -2.92, "asymmetry": 0.0, "Vzz_axis": "along c", "isotope": "137Ba", "quadrupole_coupling_size_MHz": 16.7, "highest_NQR_line_MHz": 8.34}, "Ba2": {"Vzz_1e21_V_per_m2": -1.33, "asymmetry": 0.0, "Vzz_axis": "along c", "isotope": "137Ba", "quadrupole_coupling_size_MHz": 7.58, "highest_NQR_line_MHz": 3.79}, "Ca1": {"Vzz_1e21_V_per_m2": 0.37, "asymmetry": 0.0, "isotope": "43Ca", "quadrupole_coupling_size_MHz": 0.361, "highest_NQR_line_MHz": 0.077}, "Ca2": {"Vzz_1e21_V_per_m2": 0.16, "asymmetry": 0.0, "isotope": "43Ca", "quadrupole_coupling_size_MHz": 0.154, "highest_NQR_line_MHz": 0.033}}}, "structure": {"cell": {"a": 4.591, "c": 35.277}, "sites": [["Ba", "2a", 0, 0, 0], ["Ba", "4e", 0, 0, 0.2951], ["Ca", "4e", 0, 0, 0.1308], ["Ca", "4e", 0, 0, 0.4258]], "relaxed_in": "r²SCAN", "starting_structure": "a calculated one from the Alexandria database"}, "ground_state": {"method": "r²SCAN", "program": "dft", "energy_above_hull_meV_per_atom": 22, "magnetic_order": "ferromagnetic", "kind_of_order_is_decided_in_this_method": false}, "notes_on_the_results": {"notes": ["At Ca1 and Ca2, a coarser mesh of k-points may change the gradient by up to a quarter, or by 0.04 × 10²¹ V/m² where it is small.", "The remaining notes are on the crystal's structure and ground state.", "The magnetic order is undecided, since no order with opposed spins was tried. DFT often gives a metal weak moments that the real one lacks, so this one's may not be real."]}, "run_times": {"this_property": ["r²SCAN single point with electric field gradients, 2 runs (7 atoms, spin-polarised): 5.5 min (512 k-points) and 14 min (1,323 k-points) on 16 vCPUs (AMD EPYC)."]}}